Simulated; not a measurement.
{"formula": "RbInThCl6", "space_group": "P-31c", "property": "refractive index and optical absorption", "method": {"name": "r²SCAN+rVV10 by independent particles, moved to HSE06's gap, without excitons, local fields, phonons or spin–orbit coupling", "program": "dft", "known_error": "In our tests on 54 crystals with direct gaps over 1.2 eV, it missed the refractive index measured below the gap by 3% on average, while Abbe numbers were about a quarter too high, and absorption near the edge was often only half the measured."}, "notes": ["The onsets rest on HSE06's gap, which is too narrow in such halides, and leave out excitons, which lower a real edge and so take back part of that error. In our tests on five, that gap lay from 1.5 eV under the measured edge of absorption to 0.3 above it.", "The remaining notes are on the crystal's structure and ground state.", "The gap of a halide in r²SCAN+rVV10 is typically 25 to 35% too narrow, by our tests."], "structure": {"cell": {"a": 7.977, "c": 11.365}, "sites": [["Rb", "2c", "1/3", "2/3", 0.25], ["In", "2b", 0, 0, 0], ["Th", "2d", "2/3", "1/3", 0.25], ["Cl", "12i", 0.0555, 0.3833, 0.6185]], "relaxed_in": "r²SCAN+rVV10", "starting_structure": "a calculated one from the Alexandria database"}, "values": {"refractive_index_at_long_wavelengths": 1.77, "electronic_permittivity": 3.12, "refractive_index_at_589_nm": 1.81, "refractive_index_at_589_nm_by_polarisation": {"across c": 1.83, "along c": 1.78}, "birefringence_at_long_wavelengths": 0.041, "birefringence_at_589_nm": 0.042, "abbe_number": 24, "onset_of_direct_absorption_at_1_per_μm_eV": 4.23, "onset_above_band_gap_eV": 0.04, "onset_of_direct_absorption_at_10_per_μm_eV": 4.64, "direct_absorption_at_589_nm_per_μm": 0, "efficiency_of_an_ideal_solar_cell_0.5_μm_thick_by_direct_absorption_percent": 0.0}, "ground_state": {"method": "r²SCAN+rVV10", "program": "dft", "energy_above_hull_meV_per_atom": 86, "magnetic_order": "none"}, "notes_on_the_results": {"notes": ["Every transition is moved up by 0.69 eV, which makes the least direct gap 4.19 eV, as in HSE06. That is also its band gap.", "The transition across r²SCAN+rVV10's least direct gap, at Γ, is weak: its Kane energy 2|p|²/m is 0.94 eV, as a mean over polarisations (0.00 across c and 2.8 along c). The first transition at that point whose mean Kane energy is 1 eV or more lies 0.90 eV higher.", "Some polarisation reaches 1 per μm at 4.19 eV, and at 4.65 eV all of them do, a spread of 0.46 eV. By axis, it is first reached at 4.65 eV across c and 4.19 eV along c.", "Up to 11 eV, the mean ε₂, smoothed by 0.1 eV, has peaks of 2.4 at 4.9 eV, 4.1 at 6.5 eV, 4.2 at 7.4 eV and 3.8 at 10.6 eV."]}, "run_times": {"this_property": ["HSE06 single point with band energies (18 atoms, 12 k-points, bands at 2 k-points): 29 s on 16 vCPUs (Intel Xeon).", "r²SCAN+rVV10 single point with independent-particle optics (18 atoms, 24 k-points, 207 bands, k·p interpolation between the k-points): 2.6 min on 4 vCPUs (Intel Xeon).", "r²SCAN+rVV10 single point with independent-particle optics (18 atoms, 24 k-points, 1 k-point for the optics, 74 empty bands): 77 s on 4 vCPUs (Intel Xeon).", "Together these used 23 vCPU-minutes."]}}